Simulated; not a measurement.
{"formula": "Na3Tl3CrBr8", "space_group": "C2/m", "property": "refractive index and optical absorption", "method": {"name": "r²SCAN+U+rVV10 by independent particles, moved to HSE06's gap, without excitons, local fields, phonons or spin–orbit coupling", "program": "dft", "known_error": "We have no test on magnets, and in our tests on 54 other crystals with direct gaps over 1.2 eV, it missed the refractive index measured below the gap by 3% on average."}, "notes": ["The onsets share the error of HSE06's gap. In our tests on 44 magnetic insulators of 3d metals, HSE06 missed the measured gap, mostly an edge of absorption, by 0.7 eV on average, and was usually too wide.", "Coordinates of k are in the reciprocal axes of the conventional cell.", "The remaining notes are on the crystal's structure and ground state.", "In our tests on five chlorides and bromides, the gap in r²SCAN with a U was up to 1.5 eV too narrow.", "r²SCAN+U+rVV10 can choose the wrong magnetic order, or give one to a crystal that really has none.", "With a U, an order of the d orbitals can distort a crystal far more than it really does."], "caution": "Some of these results are doubtful; see the notes after them.", "values": {"refractive_index_at_long_wavelengths": 1.85, "electronic_permittivity": 3.44, "refractive_index_at_589_nm": 1.9, "refractive_index_at_589_nm_by_polarisation": {"at 11° from a": 1.87, "along b": 1.87, "at 21° from c": 1.96}, "birefringence_at_long_wavelengths": 0.085, "birefringence_at_589_nm": 0.092, "abbe_number": 25, "onset_of_direct_absorption_at_1_per_μm_eV": 2.91, "onset_above_band_gap_eV": 0.1, "onset_of_direct_absorption_at_10_per_μm_eV": 5.56, "direct_absorption_at_589_nm_per_μm": 0, "efficiency_of_an_ideal_solar_cell_0.5_μm_thick_by_direct_absorption_percent": 2.3}, "structure": {"cell": {"a": 14.684, "b": 8.366, "c": 9.099, "beta": 122.65}, "sites": [["Na", "2a", 0, 0, 0], ["Na", "4e", 0.25, 0.25, 0], ["Tl", "2d", 0, 0.5, 0.5], ["Tl", "4f", 0.25, 0.25, 0.5], ["Cr", "2b", 0, 0.5, 0], ["Br", "4i", 0.2375, 0, 0.2132], ["Br", "4i", 0.2559, 0, 0.7799], ["Br", "8j", 0.0101, 0.2789, 0.8092]], "relaxed_in": "r²SCAN+U+rVV10 (U = 1 eV on Cr)", "starting_structure": "a calculated one from the Alexandria database"}, "ground_state": {"method": "r²SCAN+U+rVV10", "program": "dft", "energy_above_hull_meV_per_atom": 45, "magnetic_order": "ferromagnetic", "kind_of_order_is_decided_in_this_method": false}, "notes_on_the_results": {"notes": ["Every transition is moved up by 1.52 eV, which makes the least direct gap 2.89 eV, as in HSE06. The band gap in HSE06 is 2.81 eV, and without phonons nothing is absorbed between the two.", "The transition across r²SCAN+U+rVV10's least direct gap, at a point near k = (0, 0.46, 0.49), is weak: its Kane energy 2|p|²/m is 0.08 eV, as a mean over polarisations. The first transition at that point whose mean Kane energy is 1 eV or more lies 3.00 eV higher.", "Some polarisation reaches 1 per μm at 2.89 eV, and at 2.99 eV all of them do, a spread of 0.10 eV. The first polarisation lies nearly perpendicular to the bc plane and the last at 17° from c, 81° apart.", "Up to 10 eV, the mean ε₂, smoothed by 0.1 eV, has peaks of 5.1 at 6.7 eV and 5.4 at 7.7 eV.", "Sunlight (AM1.5G) offers 3.0 mA/cm² above the band gap of 2.81 eV, of which a film 500 nm thick on a mirror, with no reflection at its front, absorbs 1.0 by direct transitions. With only the radiative loss of a perfect absorber with that gap, a film's efficiency would be 2.3%. That is as uncertain as the absorption near the edge.", "The shift exceeds the gap that it corrects, so the strength of the absorption near the edge is uncertain. Where that absorption is strong, the index is uncertain too, even at long wavelengths. In a magnet one shift for all transitions is crude, and those within an ion's own shell, which colour many such crystals, are missing. If p, d or f levels of Tl form a band edge, spin–orbit coupling mixes them, which can brighten a weak or forbidden transition, though not one that parity forbids, and can shrink the spread between polarisations.", "The remaining notes are on the crystal's structure and ground state.", "The crystal's relaxation began in space group R-3m with 15 atoms in the primitive cell, and didn't keep that symmetry.", "The magnetic order is undecided, since the lowest states are too close to rank with confidence. The spins lie 8.4 Å or more apart and hardly couple, so they would be paramagnetic at all but the lowest temperatures.", "The gap depends on the order: in r²SCAN+U+rVV10 and on the same k-points, another state, with opposed spins and no net moment, has a gap that is 0.09 eV wider."]}, "run_times": {"this_property": ["HSE06 single point with band energies (15 atoms, 16 k-points, bands at 5 k-points, spin-polarised): 34 s on 16 vCPUs (Intel Xeon).", "r²SCAN+U+rVV10 single point with independent-particle optics (15 atoms, 100 k-points, 157 bands, k·p interpolation between the k-points, spin-polarised): 34 s on 16 vCPUs (AMD EPYC).", "r²SCAN+U+rVV10 single point with independent-particle optics (15 atoms, 100 k-points, 1 k-point for the optics, 30 empty bands, spin-polarised): 80 s on 16 vCPUs (Intel Xeon).", "Together these used 39 vCPU-minutes."]}}